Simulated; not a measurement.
{"formula": "In5AlCl8", "space_group": "F-43m", "property": "band gap", "method": {"name": "HSE06, without phonons or spin–orbit coupling, but for the values that name the coupling", "program": "dft", "known_error": "In our tests on 31 oxides and halides of Zn, Cd, Ga, In, Ge, Sn or Sb, HSE06's gap was nearly always narrower than the measured one, by 0.55 eV on average."}, "structure": {"cell": {"a": 12.384}, "sites": [["In", "4a", 0, 0, 0], ["In", "16e", 0.6233, 0.6233, 0.6233], ["Al", "4c", 0.25, 0.25, 0.25], ["Cl", "16e", 0.3497, 0.3497, 0.3497], ["Cl", "16e", 0.8576, 0.8576, 0.8576]], "relaxed_in": "r²SCAN+rVV10", "starting_structure": "a calculated one from the Alexandria database"}, "values": {"band_gap_eV": 3.82, "gap_type": "indirect", "valence_top_at": "W", "conduction_bottom_at": "Γ", "least_direct_gap_eV": 4.0, "least_direct_gap_at": "L", "band_gap_with_spin_orbit_eV": 3.76}, "ground_state": {"method": "r²SCAN+rVV10", "program": "dft", "energy_above_hull_meV_per_atom": 65, "band_gap_eV": 3.28, "magnetic_order": "none"}, "notes_on_the_results": {"notes": ["The gap with spin–orbit coupling is HSE06's, less the 0.06 eV that the coupling takes from the gap in r²SCAN on this structure."]}, "run_times": {"this_property": ["HSE06 single point with band energies (14 atoms, 16 k-points, bands at 2 k-points): 49 s on 16 vCPUs (Intel Xeon).", "r²SCAN single point, 2 runs (14 atoms): 15 s (3×3×3 k-mesh) and 26 s (5×5×5 k-mesh) on 4 vCPUs (Intel Xeon).", "r²SCAN single point with band energies, 2 runs (14 atoms, 3×3×3 k-mesh): 35 s (bands at 22 k-points) and 53 s (bands at 26 k-points) on 4 vCPUs (Intel Xeon).", "r²SCAN+SOC single point with band energies (14 atoms, 3×3×3 k-mesh, with a search for the band edges over many further k-points): 43 s on 16 vCPUs (Intel Xeon).", "Together these used 33 vCPU-minutes.", "Of these, the runs added for a study of the band edges with spin–orbit coupling (methods run: r²SCAN, r²SCAN+SOC) used 20 vCPU-minutes.", "A calculation may also rest on runs that weren't added for it."]}}